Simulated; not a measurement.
{"formula": "BaAg2ZnF8", "space_group": "P-1", "property": "dielectric response", "method": {"name": "r²SCAN finite displacements for the vibrations and the Born charges, by forces and Berry phases, and HSE06 perturbation theory for the electronic permittivity, at 0 K, in its magnetic order", "program": "dft", "known_error": "In our tests of this method on magnetic insulators in which HSE06 gave a value, most of them with a U, the electronic permittivity was typically 5% from the measured one (12 crystals, whose mean errors reached 10%), and the static one typically 7% (15, many measured at room temperature, whose mean errors reached 21%), but no tested crystal had a moment on a 4d or 5d metal."}, "notes": ["Perturbation theory here doesn't take r²SCAN with spin, so the electronic permittivity is HSE06's, on the same structure.", "The indices and the reflectance, at normal incidence, hold well below the gap and above the vibrations, and the polarisability is by Clausius and Mossotti's relation. A single permittivity is a mean over directions, and the single index and the reflectance follow from the mean electronic permittivity. The principal indices are listed lowest first, and the birefringence is their spread.", "Tensors have x along a and y in the plane of a and b, and a Born tensor is that of the atom at its site's listed position, with a row for each direction of the field. An element's sites are numbered in the structure's order.", "The listed frequencies are harmonic, at Γ and transverse, with each degenerate set given once. Stability away from Γ wasn't calculated.", "The remaining notes are on the crystal's structure and ground state.", "r²SCAN can choose the wrong magnetic order, or give one to a crystal that really has none."], "caution": "Some of these results are doubtful; see the notes after them.", "structure": {"cell": {"a": 4.574, "b": 5.212, "c": 7.721, "alpha": 84.26, "beta": 91.31, "gamma": 87.13}, "sites": [["Ag", "2i", 0.4709, 0.4885, 0.2841], ["Ba", "1a", 0, 0, 0], ["Zn", "1b", 0, 0, 0.5], ["F", "2i", 0.1296, 0.7657, 0.3152], ["F", "2i", 0.1587, 0.7692, 0.7221], ["F", "2i", 0.3369, 0.2309, 0.4859], ["F", "2i", 0.4532, 0.2685, 0.9402]], "relaxed_in": "r²SCAN", "starting_structure": "a calculated one from the Alexandria database"}, "values": {"static_permittivity": 7.43, "electronic_permittivity": 2.71, "ionic_permittivity": 4.72, "refractive_index": 1.65, "principal_refractive_indices": [1.499, 1.699, 1.73], "birefringence": 0.231, "reflectance_below_the_gap": 0.06, "electronic_polarisability_Å3_per_formula_unit": 15.8, "static_permittivity_tensor": [[7.9, -0.89, 0.03], [-0.89, 7.51, -0.24], [0.03, -0.24, 6.89]], "electronic_permittivity_tensor": [[2.67, -0.23, -0.21], [-0.23, 2.76, -0.25], [-0.21, -0.25, 2.69]], "born_charges_e": [{"site": "Ag", "mean": 2.05, "tensor": [[1.93, -0.34, -0.33], [-0.56, 2.13, -0.52], [-0.23, -0.4, 2.08]]}, {"site": "Ba", "mean": 2.85, "tensor": [[2.92, -0.04, -0.33], [0.03, 2.56, -0.12], [-0.21, -0.32, 3.09]]}, {"site": "Zn", "mean": 2.5, "tensor": [[2.43, -0.25, 0.24], [0.17, 2.9, -0.08], [-0.22, -0.17, 2.17]]}, {"site": "F1", "mean": -1.14, "tensor": [[-1.02, 0.5, -0.02], [0.51, -1.34, -0.06], [0.01, -0.05, -1.07]]}, {"site": "F2", "mean": -1.26, "tensor": [[-1.41, 0.74, -0.01], [0.57, -1.28, -0.02], [0.05, -0.08, -1.08]]}, {"site": "F3", "mean": -1.05, "tensor": [[-0.98, -0.41, 0.01], [-0.42, -1.16, 0.3], [0.13, 0.2, -1.02]]}, {"site": "F4", "mean": -1.27, "tensor": [[-1.19, -0.34, 0.4], [-0.21, -1.08, 0.4], [0.26, 0.57, -1.54]]}], "infrared_active_frequencies_cm-1": [63, 81, 98, 109, 125, 142, 160, 176, 195, 199, 212, 262, 270, 307, 355, 382, 426, 440], "permittivity_that_each_adds": [0.26, 0.2, 0.26, 0.21, 0.58, 0.65, 0.04, 0.35, 0.1, 0.53, 0.13, 0.02, 0.38, 0.13, 0.12, 0.48, 0.06, 0.22], "other_optical_frequencies_cm-1": [86, 104, 111, 124, 147, 191, 196, 233, 245, 259, 296, 334, 378, 435, 477], "highest_polar_longitudinal_frequency_cm-1": 516}, "ground_state": {"method": "r²SCAN", "program": "dft", "energy_above_hull_meV_per_atom": 62, "magnetic_order": "antiferromagnetic"}, "notes_on_the_results": {"notes": ["Of the 4.72 that the ions add to the mean permittivity, 0.65 comes from the vibration at 142 cm⁻¹ (kinetic energy 45% F, 30% Zn, 13% Ba and 12% Ag), 0.58 from that at 125 cm⁻¹ (49% F, 26% Ag and 16% Ba) and 0.53 from that at 199 cm⁻¹ (50% Zn and 45% F). The lowest vibration that adds 0.1 or more is at 63 cm⁻¹ (52% Ba and 29% F), and adds 0.26. The polar vibrations' mean frequency, weighted by what each adds and taken over inverse squares, is 136 cm⁻¹.", "The lowest optical vibration's kinetic energy is 52% Ba and 29% F, and the highest one's 94% F.", "Where the gap without exact exchange is narrow or closed, as it is here, HSE06's electronic permittivity can be far off.", "The structure's symmetry forbids piezoelectricity.", "For comparison, the crystal was relaxed again and calculated wholly in PBEsol, with a U of 5 eV on Ag. Its volume there is 0.1% smaller. Its gap on the k-mesh is then 1.32 eV. That gives a mean electronic permittivity of 3.44 and a static one of 8.53, with the lowest vibration at 60 cm⁻¹. That relaxation, and any run in PBEsol with phonons or Berry phases, count in this record's times, but not in its values.", "The remaining notes are on the crystal's structure and ground state.", "Without a U, the gap in r²SCAN of a compound with moments on an open d shell can be several times too narrow."]}, "run_times": {"this_property": ["r²SCAN finite-difference Γ-point phonons with their ground state (24 atoms, 72 k-points, spin-polarised): 17 min on 16 vCPUs (Intel Xeon).", "r²SCAN single point with Berry-phase polarisation, 37 runs (24 atoms, 160 k-points, spin-polarised): 26 s to 3.0 min each on 16 vCPUs, summing to 59 min.", "HSE06 single point (24 atoms, 24 k-points, spin-polarised): 2.1 min on 16 vCPUs (Intel Xeon).", "HSE06 DFPT permittivity and Born charges with their ground state (24 atoms, 24 k-points, further k-points of its own for the field's response, spin-polarised): 20 min on 32 vCPUs (Intel Xeon).", "PBEsol+U single point, 3 runs (24 atoms, spin-polarised): from 5 s (30 k-points) to 19 s (112 k-points) on 16 vCPUs, summing to 35 s.", "PBEsol+U single point, 2 runs (24 atoms, 16 k-points, spin-polarised, light settings): 25 to 30 s each on 4 vCPUs (Intel Xeon).", "PBEsol+U search for the lowest filling of the orbitals, 2 runs (24 atoms, 12 k-points, spin-polarised, light settings): 25 to 39 s each on 4 vCPUs (Intel Xeon).", "PBEsol+U relaxation (24 atoms, 30 k-points, spin-polarised, 5 steps): 10 s on 16 vCPUs (AMD EPYC).", "PBEsol+U single point with band energies, 2 runs (24 atoms, 112 k-points, spin-polarised): 66 s (bands at 15 k-points) and 76 s (bands at 108 k-points) on 16 vCPUs (Intel Xeon).", "PBEsol+U DFPT Γ-point phonons, permittivity and Born charges with their ground state (24 atoms, 72 k-points, further k-points of its own for the field's response, spin-polarised): 9.6 min on 16 vCPUs (Intel Xeon).", "Together these used 35 vCPU-hours."]}}